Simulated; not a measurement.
{"formula": "La2NiIrO6", "space_group": "P2_1/c", "property": "band gap", "method": {"name": "HSE06, without phonons or spin–orbit coupling", "program": "The DFT code (and the DFT code for the ground state's spin–orbit coupling)", "known_error": "In our tests on 44 magnetic insulators of 3d metals, HSE06 missed the measured gap, mostly an edge of absorption, by 0.7 eV on average, and was usually too wide."}, "notes": ["The least direct gap is taken within one spin.", "HSE06's band edges were sought on its k-mesh, at points where the ground state's bands lie at or near their edges, and where its own levels pointed to a narrower gap. So a place that symmetry doesn't fix is usually taken from those bands, and is only rough.", "HSE06 with spin–orbit coupling isn't set up here for magnets.", "Spin–orbit coupling, which is left out, may change this gap.", "An atomic sphere holds only a third to three quarters of a 4d or 5d ion's spin.", "Coordinates of k are in the reciprocal axes of the conventional cell.", "The remaining notes are on the crystal's structure and ground state.", "The ground state's two gaps alone don't show whether spin–orbit coupling has inverted the bands.", "The magnetic orders were compared without spin–orbit coupling, which is strong on Ir, and can change which is lowest.", "r²SCAN+U can choose the wrong magnetic order, or give one to a crystal that really has none."], "caution": "Some of these results are doubtful; see the notes after them.", "values": {"band_gap_eV": 1.37, "gap_type": "indirect", "valence_top_at": "near k = (0.5, 0.47, −0.11)", "conduction_bottom_at": "zone-boundary point k = (0.5, 0, 0)", "least_direct_gap_eV": 1.42, "least_direct_gap_at": "near k = (0.5, 0.42, 0)", "band_gap_with_spin_orbit_eV": null, "sizes_of_the_largest_moments_within_atomic_spheres_μB": {"Ni": 1.69, "Ir": 0.46}}, "structure": {"cell": {"a": 5.576, "b": 5.687, "c": 9.589, "beta": 125.1}, "sites": [["La", "4e", 0.2354, 0.0517, 0.7487], ["Ni", "2a", 0, 0, 0], ["Ir", "2d", 0.5, 0, 0.5], ["O", "4e", 0.1549, 0.2056, 0.4521], ["O", "4e", 0.2572, 0.7121, 0.4553], ["O", "4e", 0.341, 0.0175, 0.2531]], "relaxed_in": "r²SCAN+U (U = 2.4 eV on Ni)", "starting_structure": "a calculated one from the Materials Project"}, "ground_state": {"method": "r²SCAN+U", "program": "The DFT code, and the DFT code for spin–orbit coupling, in r²SCAN's locally collinear form", "energy_above_hull_meV_per_atom": 0, "band_gap_eV": 0.13, "band_gap_with_spin_orbit_eV": 0.35, "magnetic_order": "ferrimagnetic"}, "notes_on_the_results": {"notes": ["Both edges belong to the majority spin.", "HSE06 can hold up moments and open a false gap in a compound of a 4d or 5d metal that is really a metal, as many ruthenates and molybdates are.", "The remaining notes are on the crystal's structure and ground state.", "That build's U acts on slightly different orbitals, and its runs started from the ground state's moments, but not from its filling of the orbitals. The two runs' gaps are 0.35 eV with the coupling and 0.15 eV without it. The gap with the coupling is given as it stands, so its difference from the ground state's own gap includes the change of PAW data. With the coupling, single spins ended up to 82° from their starting order and axis, so its changes include that.", "With spin–orbit coupling, Ir's spin density can point many ways within each atom, and r²SCAN has no unique form for that. The run with it takes the locally collinear form, which follows the spin's direction at each point. The gap and Ir's spin can depend strongly on that choice, and on the code. The projected form, which is the DFT code's default and takes only the spin along one axis, tends to give narrower gaps, and the multicollinear form wider ones. None is known to be the most accurate."]}, "run_times": {"this_property": ["HSE06 single point with band energies, 3 runs (20 atoms, 36 k-points, spin-polarised): from 75 s (bands at 3 k-points) to 2.2 min (bands at 9 k-points) on 16 vCPUs (AMD EPYC), summing to 5.2 min."]}}